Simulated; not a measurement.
{"material": "amorphous Ge₃₄As₂₉Se₃₇", "family": "selector and phase-change alloys", "design": {"base": "Ge", "second": "Se", "second_percent": 37, "third": "As", "third_percent": 29, "fourth": null, "fourth_percent": 0}, "nominal_atomic_percent": {"As": 29.0, "Ge": 34.0, "Se": 37.0}, "method": "One cell of this glass, which learned potentials quenched from the melt and DFT then relaxed. One cell's values scatter about the glass's. The melts were cooled under a load, which was chosen to bring six trial glasses near their measured densities. So fast a quench leaves more disorder than a real glass has, and the composition may really crystallise or unmix. VASP then calculated the cells in r²SCAN+rVV10 at one k-point, without spin. A cell counts as relaxed if no force is over 0.15 eV/Å. A learned potential proposes how the ions follow a strain or a field, and directions in which it slides are pinned. That can leave one cell's modulus a fifth too high. The moduli are Voigt's averages, an upper bound. Neighbours are counted within 0.4 Å of the sum of their covalent radii but not across four-membered rings, and their means are over the atoms. The mean bond length averages each kind of bond's median. The formation energy is from the elements' crystals and molecules, whose runs had their own cutoff and k-meshes, with no correction. The electrons' responses are plain r²SCAN's. The spectrum is of independent electrons on a finer mesh, with the empty bands raised by HSE06's shift. Tauc's line is fitted where α is 100,000 to 400,000 per cm. The index is at 1550 nm, from that spectrum alone. The index leaves out the defects' absorption, below the Tauc gap or under 0.25 eV in r²SCAN. A nearly gapless cell's index can be a fifth from the others'.", "check_against_measurements": {"summary": "Against measurements on chalcogenide films and glasses, this method's mean error, and its root-mean-square error in a change, were: density 3% low and 4% (32 cases, and 1 with no value); Young's modulus 14% low and 20% (32 cases); index 7% high and 11% (18 cases); dielectric constant κ 4% high and 24% (8 cases, and 2 with no value); Tauc gap 22% low and 29% (27 cases). Over amorphous materials of all sorts, they were 1% high and 2% for 50 bond lengths, and 1% high and 13% for 53 coordination numbers. Between like materials the Tauc gap did no better than predicting no change. There were too few cases to judge dielectric constant κ. No formation energy or thermal conductivity was compared.", "properties": {"density": {"bar": "met", "least_change_taken_as_resolved": "10%"}, "Young's modulus": {"bar": "missed, with an error in a change of 20%, against a bar of 13% and 44% for predicting no change", "least_change_taken_as_resolved": "22%"}, "refractive index": {"bar": "missed, with an error in a change of 11%, against a bar of 3.5% and 22% for predicting no change", "least_change_taken_as_resolved": "13%"}, "mean bond length": {"bar": "missed, with an error in a change of 2.7% among films, against a bar of 2% and 22% for predicting no change", "least_change_taken_as_resolved": "4%"}, "mean coordination number": {"bar": "missed, with an error in a change of 13% (15% among films), against a bar of 10% and 69% for predicting no change", "least_change_taken_as_resolved": "17%"}}, "failed": {"Tauc gap, between like materials": "an error in a change of 29%, against a bar of 9% and 24% for predicting no change"}}, "atoms_in_the_cell": {"As": 30, "Ge": 35, "Se": 38}, "density_g_per_cm3": 4.686, "youngs_modulus_gpa": 29.096, "mean_coordination": 2.99, "mean_bond_length_angstrom": 2.461, "formation_energy_ev_per_atom": -0.054, "static_dielectric_constant": 19.142, "refractive_index": 3.587, "tauc_gap_ev": 0.918, "bulk_modulus_gpa": 21.662, "shear_modulus_gpa": 11.4, "electronic_dielectric_constant": 10.977, "hse06_gap_between_levels_at_gamma_ev": 0.926, "failures": [], "structure_from_the_learned_potential": {"cubic_cell_side_angstrom": 13.984, "positions_angstrom": {"As": [[6.581, 10.051, 6.314], [3.637, 11.112, 0.506], [13.077, 11.205, 4.892], [7.771, 13.528, 6.047], [5.511, 8.631, 1.784], [12.83, 12.532, 2.763], [9.695, 4.847, 5.334], [6.396, 4.562, 12.602], [9.724, 8.857, 10.742], [1.725, 12.592, 0.662], [8.763, 7.468, 0.307], [6.662, 11.965, 13.672], [8.253, 4.884, 11.017], [8.452, 6.578, 4.082], [10.861, 8.28, 8.589], [7.276, 11.528, 4.477], [8.187, 2.147, 13.866], [8.66, 3.619, 1.82], [8.991, 12.17, 12.886], [7.346, 9.392, 10.11], [9.969, 8.227, 5.117], [11.048, 4.216, 1.594], [3.659, 12.179, 10.832], [3.183, 0.253, 13.424], [7.654, 11.809, 9.68], [9.561, 6.758, 12.039], [11.868, 7.353, 3.759], [5.351, 6.195, 1.978], [11.791, 3.727, 13.248], [12.983, 9.476, 3.027]], "Ge": [[1.185, 0.817, 9.272], [12.475, 9.901, 11.854], [9.95, 2.431, 8.638], [13.08, 2.483, 6.443], [13.176, 11.84, 0.244], [1.497, 9.292, 3.524], [2.823, 3.498, 7.228], [4.239, 1.949, 11.268], [2.173, 13.068, 3.125], [3.769, 5.978, 0.071], [4.423, 1.551, 4.149], [9.546, 10.562, 4.38], [13.661, 12.494, 10.439], [5.812, 11.657, 8.038], [9.986, 6.113, 7.534], [13.009, 8.281, 9.88], [6.595, 6.638, 5.732], [10.822, 6.687, 1.574], [13.293, 4.49, 4.861], [11.963, 6.001, 12.438], [10.523, 11.704, 2.445], [6.27, 9.359, 13.312], [3.073, 9.02, 1.62], [6.056, 12.66, 11.366], [9.61, 0.169, 0.216], [7.734, 3.375, 5.961], [3.061, 5.438, 10.512], [5.431, 0.375, 0.809], [2.645, 2.29, 0.672], [9.648, 3.15, 12.162], [8.382, 9.088, 7.835], [7.38, 5.466, 0.708], [12.245, 1.0, 2.561], [1.105, 7.159, 6.947], [1.793, 1.684, 4.063]], "Se": [[0.537, 2.987, 8.465], [2.015, 7.314, 4.72], [2.403, 4.164, 13.184], [4.539, 2.863, 2.012], [12.056, 0.321, 0.064], [0.764, 9.03, 8.342], [4.672, 13.314, 2.992], [5.135, 6.591, 12.113], [10.229, 1.334, 10.714], [1.967, 7.455, 0.237], [0.153, 0.664, 11.379], [12.623, 7.415, 0.209], [7.529, 6.676, 7.979], [4.68, 3.855, 9.717], [5.643, 4.472, 5.498], [0.133, 0.599, 5.407], [13.636, 6.128, 10.775], [0.585, 2.309, 2.0], [2.988, 5.929, 7.867], [7.624, 2.579, 8.198], [1.784, 4.068, 4.936], [11.457, 11.778, 10.547], [7.623, 1.452, 4.523], [2.407, 11.14, 4.668], [3.942, 9.952, 12.391], [10.909, 4.534, 9.095], [3.53, 0.503, 9.321], [10.195, 10.65, 0.323], [0.841, 10.791, 11.534], [13.107, 5.924, 6.896], [9.236, 13.701, 2.518], [5.503, 13.664, 6.806], [10.97, 11.517, 6.024], [0.341, 12.887, 8.193], [6.518, 0.986, 11.126], [4.956, 8.409, 5.628], [3.838, 10.747, 8.898], [11.065, 1.218, 6.962]]}}, "structure_relaxed_by_dft": {"cubic_cell_side_angstrom": 14.029, "positions_angstrom": {"As": [[6.872, 9.937, 6.264], [3.625, 11.073, 0.538], [13.13, 11.213, 4.886], [7.709, 13.529, 5.902], [5.437, 8.606, 1.775], [12.869, 12.552, 2.761], [9.576, 4.561, 5.131], [6.497, 4.672, 12.573], [9.786, 9.091, 11.127], [1.735, 12.595, 0.638], [8.771, 7.468, 0.574], [6.626, 12.073, 13.624], [8.422, 5.098, 11.086], [8.466, 6.563, 4.13], [10.721, 7.822, 9.262], [7.248, 11.524, 4.388], [8.194, 2.152, 13.823], [8.591, 3.568, 1.772], [9.004, 12.36, 12.929], [7.5, 9.436, 10.198], [10.01, 8.204, 5.24], [10.991, 4.141, 1.625], [3.711, 12.177, 10.728], [3.17, 0.197, 13.444], [7.727, 11.83, 9.68], [9.585, 6.944, 12.324], [11.959, 7.363, 3.949], [5.275, 6.181, 1.958], [11.807, 3.814, 13.322], [12.957, 9.484, 3.072]], "Ge": [[1.192, 0.83, 9.263], [12.708, 9.958, 12.028], [9.942, 2.36, 8.574], [13.009, 2.46, 6.511], [13.167, 12.049, 0.138], [1.463, 9.297, 3.498], [2.892, 3.546, 7.29], [4.234, 1.942, 11.214], [2.2, 13.075, 3.093], [3.739, 5.932, 14.025], [4.414, 1.587, 4.147], [9.535, 10.511, 4.296], [13.764, 12.573, 10.522], [5.966, 11.515, 7.966], [10.107, 5.984, 7.153], [12.98, 8.496, 9.949], [6.641, 6.672, 5.797], [10.848, 6.63, 1.774], [13.275, 4.525, 4.98], [11.984, 6.146, 12.597], [10.533, 11.781, 2.421], [6.284, 9.39, 13.324], [3.015, 8.97, 1.594], [6.1, 12.727, 11.287], [9.701, 0.266, 0.252], [7.625, 3.291, 5.859], [3.117, 5.449, 10.478], [5.474, 0.303, 0.661], [2.669, 2.264, 0.66], [9.694, 3.223, 12.186], [8.894, 9.131, 8.0], [7.348, 5.492, 0.722], [12.436, 1.04, 2.828], [1.112, 7.207, 6.963], [1.754, 1.746, 4.032]], "Se": [[0.582, 2.998, 8.479], [1.899, 7.308, 4.692], [2.428, 4.092, 13.103], [4.352, 3.061, 2.158], [12.109, 0.513, 0.133], [0.673, 9.102, 8.29], [4.691, 13.422, 2.916], [5.144, 6.649, 12.109], [10.221, 1.381, 10.73], [1.942, 7.411, 0.164], [0.172, 0.734, 11.389], [12.63, 7.443, 0.431], [7.758, 6.756, 7.932], [4.752, 3.875, 9.688], [5.581, 4.533, 5.547], [0.037, 0.625, 5.332], [13.632, 6.332, 10.923], [0.54, 2.384, 1.944], [3.058, 6.035, 7.867], [7.617, 2.408, 8.075], [1.705, 4.041, 5.001], [11.57, 11.878, 10.874], [7.307, 1.387, 4.381], [2.47, 11.115, 4.635], [3.985, 9.991, 12.408], [10.887, 4.455, 8.911], [3.542, 0.472, 9.234], [10.166, 10.763, 0.272], [0.969, 10.896, 11.594], [13.244, 5.855, 7.08], [9.265, 13.793, 2.529], [5.496, 13.564, 6.848], [10.978, 11.461, 5.962], [0.293, 12.93, 8.231], [6.539, 1.017, 11.051], [5.042, 8.459, 5.604], [3.942, 10.687, 8.862], [11.132, 1.015, 7.045]]}}, "run_times": ["melt and quench on a learned NEP in LAMMPS, and an anneal on PET-MAD-S 1.6, 6 runs (97 to 103 atoms): 898 to 1,317 s each on 4 vCPUs (AMD EPYC, Intel Xeon).", "r²SCAN+rVV10 relaxation in VASP, 6 runs (97 to 103 atoms): 336 to 1,384 s each on 16 vCPUs (AMD EPYC, Intel Xeon).", "r²SCAN response to a field in VASP, 4 runs (97 to 103 atoms): 1,528 to 2,965 s each on 16 vCPUs (AMD EPYC, Intel Xeon).", "r²SCAN+rVV10 force constants in VASP, 4 runs (97 to 103 atoms): 422 to 604 s each on 16 vCPUs (AMD EPYC).", "r²SCAN+rVV10 elastic constants in VASP, 6 runs (97 to 103 atoms): 577 to 1,021 s each on 16 vCPUs (AMD EPYC, Intel Xeon).", "HSE06 levels in VASP, 4 runs (97 to 103 atoms): 107 to 213 s each on 16 vCPUs (AMD EPYC, Intel Xeon).", "r²SCAN optical spectrum in VASP, 4 runs (97 to 103 atoms): 375 to 572 s each on 16 vCPUs (AMD EPYC)."]}